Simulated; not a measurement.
{"formula": "NiRhPtSn", "space_group": "F-43m", "property": "relaxed structure and formation energy", "method": {"name": "r²SCAN", "program": "our DFT code", "known_error": "On magnetic metals in our tests, it missed measured formation enthalpies by 0.08 eV per atom and volumes by 2% on average. Its competing phases and elements may have used any of our builds. Put on one zero, their energies agreed within 0.13 meV per atom in nine of ten, but about one magnetic run in fifty ended in another state."}, "notes": ["A learned potential took the relaxation's first steps, and DFT finished it. No distortion of lower symmetry was looked for, except any that an order of spins or orbitals brings, so the crystal may be unstable against one.", "The values with spin–orbit coupling rest on a further run, with no atom moved and the spins started along c. All the others leave it out. In our tests on six compounds, our DFT code and VASP differed by 0.01 eV per atom on average in the coupling's effect on the formation energy.", "The hull is built from a list of measured and predicted phases of these elements, in the same method. Most of those were relaxed by a learned potential and then loosely by DFT, which in a few left the potential's cell as it was.", "In our tests the cohesive energies of 22 transition metals missed by 0.4 eV per atom on average, and a compound carries its elements' errors in proportion.", "The states at the Fermi level are averaged over about 0.1 eV.", "Our list of phases has no other structure of this formula, so none was compared.", "r²SCAN puts grey tin, the reference for Sn, about 0.1 eV per atom too far below white tin, the metal (against the real difference in Mehl et al., arXiv:2010.07168). So a metal's formation energy can be about 0.1 eV too high for each Sn atom, as our fit to measured intermetallics also finds, with a wide scatter. That changes its energy above the hull only where elemental Sn is a competing phase.", "r²SCAN can give a metal moments that are too large, or that the real one lacks, and can choose the wrong order."], "caution": "Some of these results are doubtful; see the notes after them.", "structure": {"cell": {"a": 6.198}, "sites": [["Ni", "4a", 0, 0, 0], ["Rh", "4c", 0.25, 0.25, 0.25], ["Pt", "4d", 0.75, 0.75, 0.75], ["Sn", "4b", 0.5, 0.5, 0.5]], "relaxed_in": "r²SCAN", "before_relaxation": {"source": "a calculated one from the Alexandria database", "space_group": "F-43m", "cell": {"a": 6.257}, "sites": [["Ni", "4a", 0, 0, 0], ["Rh", "4c", 0.25, 0.25, 0.25], ["Pt", "4d", 0.75, 0.75, 0.75], ["Sn", "4b", 0.5, 0.5, 0.5]]}}, "values": {"formation_energy_eV_per_atom": -0.245, "energy_above_hull_meV_per_atom": 87, "cohesive_energy_eV_per_atom": 5.0, "band_gap_eV": 0.0, "states_at_fermi_level_per_eV_per_atom": 0.8, "unenhanced_sommerfeld_coefficient_mJ_per_K2_per_mol_of_atoms": 1.89, "density_g_per_cm3": 13.26, "volume_Å3_per_atom": 14.88, "magnetic_order": "ferromagnetic", "kind_of_order_is_decided_in_this_method": false, "net_moment_μB_per_formula_unit": 0.37, "formation_energy_with_spin_orbit_eV_per_atom": -0.23, "band_gap_with_spin_orbit_eV": 0.0, "states_at_fermi_level_with_spin_orbit_per_eV_per_atom": 0.8, "dimensions_of_bonding": 3, "is_polar": false, "nearest_neighbours_Å": {"Ni–Pt": 2.68, "Ni–Rh": 2.68, "Rh–Sn": 2.68}, "neighbours": {"Ni": "4 Pt at 2.68 Å, 4 Rh at 2.68 Å and 6 Sn at 3.10 Å", "Rh": "4 Ni at 2.68 Å, 4 Sn at 2.68 Å and 6 Pt at 3.10 Å", "Pt": "4 Ni at 2.68 Å, 4 Sn at 2.68 Å and 6 Rh at 3.10 Å", "Sn": "4 Rh at 2.68 Å, 4 Pt at 2.68 Å and 6 Ni at 3.10 Å"}, "lowest_mixture_of_other_formulas": [{"formula": "Ni3Pt", "space_group": "Pm-3m", "share_of_atoms": 0.333, "formation_energy_eV_per_atom": -0.09, "structure_is_from": "the Materials Project"}, {"formula": "RhPtSn2", "space_group": "P-3m1", "share_of_atoms": 0.267, "formation_energy_eV_per_atom": -0.565, "structure_is_by_analogy": true}, {"formula": "Rh2Sn", "space_group": "Pnma", "share_of_atoms": 0.2, "formation_energy_eV_per_atom": -0.373, "structure_is_from": "the Materials Project"}, {"formula": "Pt2RhSn", "space_group": "P4/mmm", "share_of_atoms": 0.2, "formation_energy_eV_per_atom": -0.384, "structure_is_from": "OQMD"}], "energy_above_that_mixture_meV_per_atom": 87}, "notes_on_the_results": {"notes": ["The formation energy is relative to ferromagnetic fcc Ni, fcc Rh, fcc Pt and grey Sn.", "The magnetic order is undecided, since the lowest states are too close to rank with confidence."]}, "run_times": {"relaxation_and_ground_state": ["The learned potential PET-OMat, first guess at the structure, which DFT may not use (4 atoms): 8 s on 4 vCPUs (AMD EPYC).", "Our DFT code, r²SCAN single point, 6 runs: from 5 s (4 atoms, 9×9×9 k-mesh, light settings) to 30 s (8 atoms, 512 k-points, spin-polarised, light settings) on 4 vCPUs (AMD EPYC), summing to 82 s.", "Our DFT code, r²SCAN single point, 2 runs (spin-polarised): 29 s (16 atoms, 256 k-points, light settings) and 32 s (8 atoms, 2,048 k-points) on 16 vCPUs (AMD EPYC).", "Our DFT code, r²SCAN relaxation (4 atoms, 9×9×9 k-mesh, spin-polarised, 4 steps): 14 s on 4 vCPUs (AMD EPYC).", "Our DFT code, r²SCAN relaxation, 3 runs (spin-polarised): from 10 s (4 atoms, 15×15×15 k-mesh, 4 steps) to 15 s (4 atoms, 16×16×16 k-mesh, 4 steps) on 16 vCPUs (AMD EPYC), summing to 38 s.", "Our DFT code, r²SCAN single point with band energies (4 atoms, 16×16×16 k-mesh, bands at 132 k-points, spin-polarised): 30 s on 4 vCPUs (AMD EPYC).", "Our DFT code, r²SCAN single point with density of states (4 atoms, 13×13×13 k-mesh, spin-polarised): 20 s on 4 vCPUs (AMD EPYC).", "Our DFT code, r²SCAN+SOC single point with density of states (4 atoms, 13×13×13 k-mesh): 39 s on 16 vCPUs (AMD EPYC).", "Together these used 47 vCPU-minutes."]}}